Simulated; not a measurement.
{"formula": "CaAc2IrO6", "space_group": "P2_1/c", "property": "Mössbauer parameters", "of": {"nucleus": "193Ir"}, "method": {"name": "r²SCAN", "program": "dft", "known_error": "These runs use the DFT code's usual PAW data, as the ground state did."}, "notes": ["The hyperfine field rests on the calculated magnetic order, leaves out its orbital and dipolar parts, which can be as large, and isn't given as a value. It has hardly been tested at this nucleus, and may be several times off.", "Spin–orbit coupling is left out, which can move the gradients at and beside Ir. In our tests it moved some heavy elements' by next to nothing, and Bi's in Bi₂Se₃ by over half.", "The gradients are those of the magnetic state, whose order, uneven filling of the orbitals or slight distortion can give a site a gradient or an asymmetry that the structure's symmetry forbids.", "The gradient at Ir depends on how its open d shell is filled, which spin–orbit coupling, left out here, can change. In our tests on four salts of Fe with nearly degenerate d orbitals, the splittings were mostly 1.6 to 3 times too large.", "The remaining notes are on the crystal's structure and ground state.", "The magnetic orders were compared without spin–orbit coupling, which is strong on Ir, and can change which is lowest.", "r²SCAN can choose the wrong magnetic order, or give one to a crystal that really has none."], "caution": "The crystal's structure or ground state is in some doubt; see the notes after the results.", "structure": {"cell": {"a": 5.793, "b": 5.927, "c": 10.171, "beta": 124.65}, "sites": [["Ca", "2a", 0, 0, 0], ["Ac", "4e", 0.2588, 0.0502, 0.7497], ["Ir", "2d", 0.5, 0, 0.5], ["O", "4e", 0.1777, 0.024, 0.2621], ["O", "4e", 0.2602, 0.689, 0.0422], ["O", "4e", 0.3625, 0.2206, 0.0475]], "relaxed_in": "r²SCAN", "starting_structure": "a calculated one from the Alexandria database"}, "values": {"sites": {"Ir": {"isomer_shift_mm_per_s": -1.06, "quadrupole_splitting_mm_per_s": -5.28, "Vzz_1e21_V_per_m2": -31.6, "asymmetry": 0.73, "Vzz_axis": "at 70° to its shortest bond (to O)", "contact_hyperfine_field_T": null}}}, "ground_state": {"method": "r²SCAN", "program": "dft", "energy_above_hull_meV_per_atom": 0, "magnetic_order": "ferromagnetic", "kind_of_order_is_decided_in_this_method": false}, "notes_on_the_results": {"notes": ["The parameters are for atoms at rest. Velocities are for the γ ray of 73 keV. The splitting has the sign of eQVzz, for the ground level's tabulated quadrupole moment Q of +751 mb (Stone, IAEA, INDC(NDS)-0833, 2021).", "At Ir the calculation gives a contact hyperfine field of −34.1 T, counted as positive along the crystal's net spin moment.", "By Löwdin's projections in the DFT code, Ir's d orbitals hold 7.00 electrons, and dxy + dx²−y² − (dxz + dyz)/2 − dz² is −0.49, with z along the axis of Vzz. These counts move charge from anions to cations, so they compare only between sites with like neighbours, and to about 0.03 electron. A positive imbalance makes Vzz more positive, but uneven p orbitals, which aren't counted, often outweigh it.", "The isomer shift is against Ir metal, from the density at the nucleus by a straight line that is fitted to the measured shifts of 7 sites. So few sites make the known error itself unsure, and five of them are complex ions, which we calculated in salts of our own choice.", "The remaining notes are on the crystal's structure and ground state.", "The magnetic order is undecided, since the lowest states are too close to rank with confidence.", "The gap depends on the order: in r²SCAN and on the same k-points, another state, with opposed spins and no net moment, has a gap that is 0.24 eV wider.", "Without a U, the gap in r²SCAN of a compound with moments on an open d shell can be several times too narrow.", "We don't give the band gap with spin–orbit coupling, which is in doubt."]}, "run_times": {"this_property": ["r²SCAN single point with electric field gradients (20 atoms, 160 k-points, spin-polarised): 92 s on 16 vCPUs (Intel Xeon).", "r²SCAN single point (20 atoms, 160 k-points, spin-polarised): 77 s on 16 vCPUs (Intel Xeon).", "Together these used 45 vCPU-minutes."]}}